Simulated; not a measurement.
{"formula": "Ba3In2Si4", "space_group": "C2/m", "property": "relaxed structure and formation energy", "method": {"name": "r²SCAN", "program": "dft", "known_error": "On alloys and other crystals with few anions or none in our tests, it missed measured formation enthalpies by 0.05 eV per atom and volumes by 1.5% on average. Its competing phases and elements may have used any of our builds. Put on one zero, their energies agreed within 0.13 meV per atom in nine of ten, but about one magnetic run in fifty ended in another state."}, "notes": ["The hull is built from a list of measured and predicted phases of these elements, in the same method. Most of those were relaxed by a learned potential and then loosely by DFT, which in a few left the potential's cell as it was.", "The states at the Fermi level are averaged over about 0.1 eV.", "A label such as Ba1 counts that element's sites, in the structure's order.", "The formation energy is relative to bcc Ba, tetragonal In and diamond Si.", "Our list of phases has no other structure of this formula, so none was compared."], "structure": {"cell": {"a": 13.265, "b": 4.385, "c": 9.276, "beta": 110.1}, "sites": [["Ba", "2a", 0, 0, 0], ["Ba", "4i", 0.3999, 0, 0.3204], ["In", "4i", 0.2996, 0, 0.6689], ["Si", "4i", 0.1117, 0, 0.3977], ["Si", "4i", 0.2792, 0, 0.9569]], "relaxed_in": "r²SCAN", "before_relaxation": {"source": "a guess, made by putting other elements into a structure that a learned potential had relaxed, and scaling its cell", "space_group": "C2/m", "cell": {"a": 13.194, "b": 4.39, "c": 9.326, "beta": 110.34}, "sites": [["Ba", "2a", 0, 0, 0], ["Ba", "4i", 0.3931, 0, 0.3106], ["In", "4i", 0.2989, 0, 0.6513], ["Si", "4i", 0.0977, 0, 0.3967], ["Si", "4i", 0.2825, 0, 0.9448]]}}, "values": {"formation_energy_eV_per_atom": -0.421, "energy_above_hull_meV_per_atom": 102, "cohesive_energy_eV_per_atom": 3.71, "band_gap_eV": 0.0, "states_at_fermi_level_per_eV_per_atom": 0.18, "unenhanced_sommerfeld_coefficient_mJ_per_K2_per_mol_of_atoms": 0.43, "density_g_per_cm3": 4.94, "volume_Å3_per_atom": 28.15, "magnetic_order": "none", "dimensions_of_bonding": 3, "is_polar": false, "nearest_neighbours_Å": {"Si–Si": 2.54, "In–Si": 2.66, "Ba–Si": 3.2}, "neighbours": {"Ba1": "8 Si (2 at 3.47, 4 at 3.57 and 2 at 3.86 Å), 4 In at 3.96 Å and 6 Ba (4 at 4.26 and 2 at 4.38 Å)", "Ba2": "7 Si at 3.20 to 3.59 Å, 2 In at 3.46 Å and 3 Ba (1 at 3.48 and 2 at 4.26 Å) [2 more In at 3.90 to 3.95 Å]", "In": "4 Si (2 at 2.66, 1 at 2.78 and 1 at 2.87 Å), 6 Ba (2 at 3.46 and 4 at 3.90 to 3.96 Å) and 2 In at 3.68 Å", "Si1": "3 In (2 at 2.66 and 1 at 2.87 Å) and 5 Ba (2 at 3.44, 2 at 3.46 and 1 at 3.47 Å) [1 more Ba at 4.12 Å]", "Si2": "2 Si at 2.54 Å, 1 In at 2.78 Å and 6 Ba at 3.20 to 3.86 Å"}, "lowest_mixture_of_other_formulas": [{"formula": "BaSi2", "space_group": "Pnma", "share_of_atoms": 0.667, "formation_energy_eV_per_atom": -0.456, "structure_is_from": "the Materials Project"}, {"formula": "BaIn2", "space_group": "Imma", "share_of_atoms": 0.333, "formation_energy_eV_per_atom": -0.655, "structure_is_from": "the Materials Project"}], "energy_above_that_mixture_meV_per_atom": 102}, "notes_on_the_results": {"notes": ["DFT reaches this structure both by itself and after a learned potential has taken the relaxation's first steps. No distortion of lower symmetry was looked for, except any that an order of spins or orbitals brings, so the crystal may be unstable against one.", "No moments survive from a start with parallel spins.", "It has no gap, as the valence and conduction bands overlap, by at least 0.38 eV."]}, "run_times": {"relaxation_and_ground_state": ["The learned potential PET-MAD, first guess at the structure, which DFT may not use (9 atoms): 14 s on 4 vCPUs (AMD EPYC).", "r²SCAN single point, 4 runs (9 atoms): from 12 s (36 k-points, spin-polarised) to 20 s (120 k-points, spin-polarised, light settings) on 4 vCPUs (AMD EPYC), summing to 57 s.", "r²SCAN single point (9 atoms, 400 k-points): 11 s on 16 vCPUs (AMD EPYC).", "r²SCAN relaxation, 2 runs (9 atoms, 6 steps): 7 s (72 k-points) and 13 s (144 k-points) on 16 vCPUs (AMD EPYC).", "r²SCAN single point with band energies, 3 runs (9 atoms, 200 k-points): from 10 s (bands at 44 k-points) to 14 s (bands at 54 k-points) on 16 vCPUs (AMD EPYC), summing to 38 s.", "Together these used 23 vCPU-minutes."]}}